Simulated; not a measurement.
{"formula": "AlN", "space_group": "P6_3mc", "property": "a dopant's or impurity's charge states, levels and formation energy", "of": {"defect": "Be on Al's site"}, "series": ["Guests on Al's site in AlN (P6_3mc)", "Be on Al's site in different crystals"], "results": {"r²SCAN": {"method": {"name": "r²SCAN supercell at one k-point, searched from several starting structures in PBEsol, corrected for its size, and set against HSE06's band edges, with the energies of the states that are stable or nearly so from a larger supercell of 156 atoms", "program": "VASP 6.6.1 for the supercells and the alignment of the band edges, and our DFT code for the host's permittivities, gap in HSE06 and competing phases, with our own scripts for the search, the relaxations and the size correction", "known_error": "As it's run here, 23 levels of single acceptors were 0.20 eV from measured ones on average, or 48% of their mean depth, and mostly too deep. It gave no value for 1 more, which may be the harder ones. The tests of the method as it's run here weren't blind: the calculation, and our rules for which values count, were refined after results on those cases had been seen, though nothing was fitted to them. With earlier builds and no larger supercell, a blind test missed our pass mark on 15 acceptors, whose depths were 0.20 eV from measured ones on average (75% of the mean depth), and mostly too large. Localised holes have come out as much as 0.8 eV too deep, which for Zn in Ga₂O₃ was 108% of the measured depth. Formation energies were checked only for 8 interstitial 3d metals in Si, and were 0.43 eV (16%) from measured ones on average, and mostly too low.", "formation_energies": "They are VASP's, all lowered by 0.03 eV, which is our DFT code's difference from it on single points at a charge of −1, each with its own elements. That is because VASP's PAW files here are lighter."}, "values": {"host_band_gap_in_HSE06_eV": 5.6, "stable_charges": [0, -1], "further_charges_may_be_stable": true, "transition_levels": [{"charges": "0/-1", "rests_on": "the carrier's orbital in the distorted cell without it, which avoids self-interaction", "above_valence_band_eV": 1.28, "below_conduction_band_eV": 4.32, "kind": "hole localised at the defect"}], "formation_energy_with_fermi_level_at_valence_band_top_eV": {"0": 2.42, "-1": 3.7}, "formation_energy_with_fermi_level_in_mid_gap_eV": 0.9, "growth_for_these_energies": {"favours_the_defect": "most", "chemical_potentials_from_elements_at_0_K_eV": {"Be": -1.33, "Al": -2.23}, "in_equilibrium_with": ["N₂ gas at 1000 K and 1 bar", "solid Be₃N₂ from the Materials Project"]}, "unpaired_electrons": {"0": 1, "-1": 0}, "capture_of_a_carrier": {"charge_before": 0, "captures": "electron", "zero_phonon_line_eV": 4.32, "relaxation_energy_eV": 1.13, "mean_phonon_energy_meV": 64, "huang_rhys_factor": 17.5, "classical_barrier_to_nonradiative_capture_eV": 2.25, "emission_peak_if_radiative_eV": 3.19, "emission_width_at_300_K_eV": 0.69}}, "bader_charges": {"method": "Bader's partition of r²SCAN's density in our DFT code, on VASP's structures and spins, in units of e. They are usually much smaller than formal charges.", "by_the_cell's_charge": {"−1": {"guest": 1.73, "atom_that_it_replaces": 2.5, "nearest_neighbours": [{"element": "N", "count": 4, "mean_charge": -2.49, "in_the_perfect_crystal": -2.5}]}}}, "second_code": {"method": "Our DFT code repeated the stable states in r²SCAN as single points on VASP's structures and spins, with its own PAW files and its own energies of the elements. It then searched each for a lower electronic state, with the spin free and the atoms held. The structures, the band edges, any change in a larger supercell and any hydrogen-like estimate are taken from the first calculation, so those aren't checked. For a localised carrier only the closed shell at its structure was repeated, since its energy is taken from that.", "levels_above_valence_band": {"(0/−1)": {"VASP_eV": 1.28, "dft_eV": 1.26, "difference_as_percent_of_the_gap": -0.3}}, "formation_energy_from_the_elements_in_mid_gap": {"VASP_eV": 1.82, "dft_eV": 1.79, "difference_as_percent": -1.5}, "search_by_charge": {"−1": "It found no state more than 0.05 eV lower."}}}, "HSE06": {"method": {"name": "HSE06 supercell at one k-point, with the atoms relaxed from where r²SCAN left them after a search in PBEsol, and from its own state with a further hole, and corrected for its size, with r²SCAN's changes of energy in a larger supercell of 156 atoms", "program": "Our DFT code, after the semilocal runs in VASP 6.6.1, with our own scripts for the search, the relaxations and the size correction", "known_error": "As it's run here, 22 levels of single acceptors were 0.12 eV from measured ones on average, or 29% of their mean depth. It gave no value for 2 more, which may be the harder ones. The tests of the method as it's run here weren't blind: the calculation, and our rules for which values count, were refined after results on those cases had been seen, though nothing was fitted to them. It usually binds a localised hole less deeply than the study in r²SCAN does."}, "values": {"host_band_gap_eV": 5.6, "stable_charges": [0, -1], "further_charges_may_be_stable": true, "transition_levels": [{"charges": "0/-1", "above_valence_band_eV": 1.0, "below_conduction_band_eV": 4.59}], "capture_of_a_carrier": {"charge_before": 0, "captures": "electron", "zero_phonon_line_eV": 4.59, "relaxation_energy_eV": 1.19, "mean_phonon_energy_meV": 63, "huang_rhys_factor": 18.9, "classical_barrier_to_nonradiative_capture_eV": 2.42, "emission_peak_if_radiative_eV": 3.4, "emission_width_at_300_K_eV": 0.7}}}, "DD-RSH-CAM": {"method": {"name": "DD-RSH-CAM supercell at one k-point, with the atoms relaxed from where r²SCAN left them after a search in PBEsol, and from its own state with a further hole, and corrected for its size, with r²SCAN's changes of energy in a larger supercell of 156 atoms", "program": "Our DFT code, after the semilocal runs in VASP 6.6.1, with our own scripts for the search, the relaxations and the size correction", "known_error": "As it's run here, 20 levels of single acceptors were 0.53 eV from measured ones on average, or 122% of their mean depth, and mostly too deep. We count that as a miss. It gave no value for 4 more, which may be the harder ones. The tests of the method as it's run here weren't blind: the calculation, and our rules for which values count, were refined after results on those cases had been seen, though nothing was fitted to them. Localised holes have come out over 1 eV too deep, which for Li in MgO is over 150% of the measured depth."}, "values": {"host_band_gap_eV": 6.4, "stable_charges": [1, 0, -1], "further_charges_may_be_stable": true, "transition_levels": [{"charges": "+1/0", "above_valence_band_eV": 0.3, "below_conduction_band_eV": 6.1}, {"charges": "0/-1", "above_valence_band_eV": 1.76, "below_conduction_band_eV": 4.64}], "capture_of_a_carrier": {"charge_before": 0, "captures": "electron", "zero_phonon_line_eV": 4.64, "relaxation_energy_eV": 1.25, "mean_phonon_energy_meV": 64, "huang_rhys_factor": 19.5, "classical_barrier_to_nonradiative_capture_eV": 2.29, "emission_peak_if_radiative_eV": 3.39, "emission_width_at_300_K_eV": 0.73}}}}, "agreement": "The functionals r²SCAN, HSE06 and DD-RSH-CAM agree that this defect can turn negative (an acceptor level), but not on whether it can also turn positive (a donor level): in r²SCAN and HSE06 it is stable at a charge of 0 and −1; in DD-RSH-CAM at +1, 0 and −1. A level counts here however deep it is, and needn't dope the crystal. Further charges may be stable in each. The one level that can be compared is (0/−1): r²SCAN, HSE06 and DD-RSH-CAM put it 23%, 18% and 28% of the way up their gaps, and differ by 10% of the gap. These results aren't independent: the hybrids start from r²SCAN's structures and spins, from each other's, or from their own with a further hole, and try no other charge, and r²SCAN takes HSE06's band edges. At a charge of +1 the two hybrids ended in different structures. Each tried the other's only where its notes say so, and no value of r²SCAN's comes from either.", "formation_energy_from_the_elements_in_mid_gap": {"about": "The guest comes from its element at 0 K, and any atom that it replaces returns to its own, so no compound limits their chemical potentials. The Fermi level is in the middle of HSE06's gap, and each method has its own lowest charge there. The elements have r²SCAN's structures and magnetic orders in each method, but for weak moments and moves worth under 0.05 eV, and any change that r²SCAN found in a larger supercell is added in each, unless the notes on HSE06 say otherwise. Unless it's noted otherwise, the r²SCAN and rev-vdW-DF2 values are VASP's, shifted by our DFT code's difference from it on single points in r²SCAN. The HSE06 value comes from the same code and supercells as its levels, with no dispersion forces. The rev-vdW-DF2 value comes from single points in VASP on r²SCAN's structures and spins, at each charge within 0.5 eV of the lowest in r²SCAN. HSE06's and rev-vdW-DF2's formation energies haven't been checked against measurements.", "r²SCAN": {"program": "VASP, shifted towards our DFT code", "charge": -1, "energy_eV": 1.79}, "HSE06": {"program": "our DFT code", "charge": -1, "energy_eV": 1.73, "by_charge_with_fermi_level_at_valence_band_top_eV": {"0": 3.53, "−1": 4.53}}, "rev-vdW-DF2": {"program": "VASP, shifted towards our DFT code", "charge": -1, "energy_eV": 1.45}, "agreement": {"on_the_sign": "they agree", "spread_eV": 0.34, "spread_as_percent_of_the_mean_size": 21}}, "explaining_quantities": {"about": "These are for the first supercell, and the charges that came out stable, except those whose energy is only an estimate. Each functional relaxes from the last one's structure, and stops once it's predicted to gain under 8 meV more (16 in r²SCAN, after its first step), so distances may be a few hundredths of an Å off its own minimum, or still the last one's. One k-point can split bonds that should be equal, by as much as 6% for a soft centre in a narrow gap, and so a splitting of that size doesn't show a real distortion. A guest's move off its site may be false too. Orbitals are Kohn–Sham ones at the supercell's one k-point, which misses the band edges, and count from that functional's own valence-band top with no correction for the cell's charge, so they aren't transition levels. The nearest atoms needn't all be bonded.", "host_band_edges_on_r²SCAN's_structure_with_the_mean_potentials_aligned": {"r²SCAN": {"valence_band_top_eV": 0.0, "conduction_band_bottom_eV": 4.91}, "HSE06": {"valence_band_top_eV": -0.65, "conduction_band_bottom_eV": 4.95}}, "host_static_permittivity_in_r²SCAN_principal_values": [7.8, 7.8, 9.2], "r²SCAN": {"moments_and_shares": "within VASP's atomic spheres", "nearest_atoms_of_the_replaced_atom_Å": {"N": [1.89, 1.89, 1.89, 1.9]}, "by_charge": {"0": {"nearest_atoms_Å": {"N": [1.71, 1.72, 1.72, 2.49]}, "guest_off_its_site_Å": 0.39, "largest_move_of_a_host_atom_Å": 0.21, "percent_of_the_trapped_carrier_on_the_guest": 2}, "-1": {"no_atom_moved_in_this_functional": true, "nearest_atoms_Å": {"N": [1.82, 1.82, 1.83, 1.84]}, "guest_off_its_site_Å": 0.03, "largest_move_of_a_host_atom_Å": 0.07, "the_cell's_moment_μB": 0, "highest_filled_orbital": {"eV": 0.16, "percent_on_the_guest": 2}, "lowest_empty_orbital": {"eV": 5.88, "percent_on_the_guest": 0}}}}, "HSE06": {"moments_and_shares": "Hirshfeld's and Voronoi's, in our DFT code", "nearest_atoms_of_the_replaced_atom_Å": {"N": [1.89, 1.89, 1.89, 1.9]}, "by_charge": {"0": {"nearest_atoms_Å": {"N": [1.71, 1.71, 1.71, 2.57]}, "guest_off_its_site_Å": 0.42, "largest_move_of_a_host_atom_Å": 0.24, "the_cell's_moment_μB": 1, "moment_on_the_guest_μB": 0.02, "highest_filled_orbital": {"eV": -0.09, "percent_on_the_guest": 0}, "lowest_empty_orbital": {"eV": 1.99, "percent_on_the_guest": 3}}, "-1": {"no_atom_moved_in_this_functional": true, "nearest_atoms_Å": {"N": [1.82, 1.82, 1.83, 1.84]}, "guest_off_its_site_Å": 0.03, "largest_move_of_a_host_atom_Å": 0.07, "the_cell's_moment_μB": 0, "highest_filled_orbital": {"eV": 0.15, "percent_on_the_guest": 2}, "lowest_empty_orbital": {"eV": 6.6, "percent_on_the_guest": 1}}}}, "DD-RSH-CAM": {"moments_and_shares": "Hirshfeld's and Voronoi's, in our DFT code", "nearest_atoms_of_the_replaced_atom_Å": {"N": [1.89, 1.89, 1.89, 1.9]}, "by_charge": {"+1": {"nearest_atoms_Å": {"N": [1.66, 1.67, 1.86, 2.57]}, "guest_off_its_site_Å": 0.53, "largest_move_of_a_host_atom_Å": 0.27, "the_cell's_moment_μB": 0, "highest_filled_orbital": {"eV": -0.21, "percent_on_the_guest": 0}, "lowest_empty_orbital": {"eV": 2.08, "percent_on_the_guest": 4}}, "0": {"nearest_atoms_Å": {"N": [1.72, 1.72, 1.72, 2.61]}, "guest_off_its_site_Å": 0.45, "largest_move_of_a_host_atom_Å": 0.27, "the_cell's_moment_μB": 1, "moment_on_the_guest_μB": 0.02, "highest_filled_orbital": {"eV": -0.11, "percent_on_the_guest": 0}, "lowest_empty_orbital": {"eV": 3.39, "percent_on_the_guest": 4}}, "-1": {"nearest_atoms_Å": {"N": [1.83, 1.84, 1.84, 1.85]}, "guest_off_its_site_Å": 0.03, "largest_move_of_a_host_atom_Å": 0.06, "the_cell's_moment_μB": 0, "highest_filled_orbital": {"eV": 0.14, "percent_on_the_guest": 2}, "lowest_empty_orbital": {"eV": 7.49, "percent_on_the_guest": 1}}}}}, "structure": {"host": {"relaxed_in": "r²SCAN", "relaxed_by": "our DFT code", "cell": {"a": 3.107, "c": 4.979}, "sites": [["Al", "2b", "1/3", "2/3", 0], ["N", "2b", "1/3", "2/3", 0.3816]], "starting_structure": "a measured one from the Crystallography Open Database"}, "defect_in_r²SCAN": {"supercell_vectors_Å": [[7.768, 2.691, -4.979], [-1.554, 8.072, -4.979], [7.768, 2.691, 4.979]], "the_16_nearest_atoms_from_the_guest_by_charge_Å": {"0": [["N", 1.18, -1.02, -0.69], ["N", -0.3, -0.17, 1.68], ["N", -0.3, 1.54, -0.69], ["N", -2.04, -1.17, -0.8], ["Al", 2.78, -0.17, -0.14], ["Al", 1.24, 2.51, -0.14], ["Al", 1.23, -1.08, 2.32], ["Al", -0.32, 1.61, 2.32], ["Al", 1.21, -1.06, -2.59], ["Al", -0.32, 1.59, -2.59], ["Al", 1.22, -2.83, -0.14], ["Al", -1.85, 2.47, -0.14], ["Al", -1.84, -1.06, 2.31], ["N", -0.32, -0.18, -3.23], ["N", 2.79, -0.17, 1.76], ["N", 1.24, 2.52, 1.76]], "-1": [["N", 0.0, 0.0, 1.82], ["N", 0.0, 1.73, -0.59], ["N", 1.5, -0.87, -0.59], ["N", -1.5, -0.87, -0.59], ["Al", 0.0, 1.76, 2.42], ["Al", 1.53, -0.89, 2.42], ["Al", -1.53, -0.89, 2.42], ["Al", 0.0, 1.76, -2.47], ["Al", 1.53, -0.89, -2.48], ["Al", -1.53, -0.89, -2.48], ["Al", 3.06, 0.0, -0.03], ["Al", 1.53, 2.65, -0.03], ["Al", -1.53, 2.65, -0.03], ["Al", 1.53, -2.65, -0.03], ["Al", -3.07, -0.01, -0.03], ["Al", -1.54, -2.66, -0.03]]}}}, "notes": {"on all the methods": ["Charges from +1 to −1 were calculated, in a supercell of 64 atoms whose images lie 9.6 Å apart. There, at one mean-value k-point, away from Γ, VASP relaxed 18 defect structures with PBEsol, and then, with r²SCAN, the best at each charge that the defect held. A relaxation stops, often at its first step in the second functional, once it is predicted to gain under 4 meV more in the first or 8 meV in the second (16 after its first step), and that gain is counted. One that runs out of steps may have up to 50 meV left. The size correction (after Kumagai and Oba) uses a static permittivity of 7.8 to 9.2 by axis. Of the structures in PBEsol, 4 began from random distortions, at a charge of −1. Where PBEsol left other forms near the best there, the lowest few were relaxed in r²SCAN too. That stage found no clearly lower state that is counted.", "Only the nearest neighbours are listed, so longer bonds may be left out.", "Every value leaves out spin–orbit coupling, which in r²SCAN hardly changes the host's gap.", "The host was relaxed with its symmetry kept. On a coarser k-mesh that both codes took, VASP's gap with the supercell's PAW files differs from our DFT code's in HSE06 by −0.013 eV (−0.2%), and in DD-RSH-CAM by −0.056 eV (−0.9%). The conduction-band bottom is set by our DFT code's gap, so depths below it from VASP's cells would change by as much against VASP's own.", "DD-RSH-CAM's share of exact exchange comes from the electronic permittivity in r²SCAN, and wasn't made self-consistent. Fitted to the screening in the random-phase approximation on r²SCAN's bands, its inverse range is 1.43 Å⁻¹.", "The search can still miss a lower structure. In 91 settled defects of a random sample, twelve further random starting structures at each charge that they held lowered the least energy at some Fermi level by over 0.1 eV in 11, in r²SCAN's first supercell. The median of those falls was 0.4 eV (17% of the gap), and the largest 1.9 eV. Counting unstable charges too, 27 of 424 states fell by over 0.1 eV. This record's values include no such further random structures.", "To scale any error here, 0.1 eV is 1.8% of this crystal's gap in HSE06. The tests and other runs of ours that the methods' notes cite mostly used earlier builds of the programs."], "on r²SCAN": ["Aligned by the mean electrostatic potential, HSE06's valence-band top lies 0.65 eV below r²SCAN's, and its conduction-band bottom 0.04 eV above r²SCAN's, whose gap is 4.91 eV with the supercell's settings. Unless it is said below, a deep level stays put while those edges move, so its depth changes by that edge's shift.", "With r²SCAN, VASP also relaxed the states that are stable or nearly so in a larger supercell, of 156 atoms whose images lie 12.3 Å apart, and corrected them likewise. That changed their energies by +0.01 eV at 0 with the hole trapped and −0.04 eV at −1. The results include those changes, while the structures and the relaxation that follows a capture are the first cell's. Any other charge takes the change of the nearest one that was repeated without a trapped carrier. Counting from the valence-band top, the first cell alone gave (0/−1) at 1.33 eV.", "At the level (0/−1) the hole is localised on a single N (one with 3 Al and 1 Be neighbours). Its energy is taken from the orbital that it empties, in the distorted cell with that orbital filled, since r²SCAN would spread it out, and moves with the valence-band top from r²SCAN to HSE06. It isn't known whether the defect can turn positive, since no starting structure put a second hole into the first one's distortion.", "At a charge of −1, it has 4 N at 1.83 Å, where Al had 4 N at 1.89 Å. At a charge of 0 the defect has the localised hole. 68% of its orbital is on one N. The N's bond to Be, of 1.84 Å, lengthens by 0.65 Å, and its 3 bonds to Al, of 1.88 Å, lengthen by 0.01 Å. The N moves 0.33 Å relative to those neighbours.", "At a charge of 0 the defect can capture an electron from the conduction-band bottom, which frees 4.32 eV. The atoms then move, by 1.8 amu^½ Å in mass-weighted distance, and give 1.13 eV to phonons, so the emission peaks at 3.19 eV. Of that relaxation, 0.23 eV is the correction for the cell's size, mostly for the ions' polarisation beyond it. The motion and its forces are only those within the cell. By the forces that set off that motion, the phonons' mean energy is 64 meV, and so the Huang–Rhys factor is 18. That makes the band 0.64 eV wide at half its height in the cold, and 0.69 eV at 300 K. The two states' parabolas cross 2.2 eV up, which is the classical barrier to capture without light. Any error in HSE06's gap passes into these energies. Stiff modes rule the phonons' mean energy, so the Huang–Rhys factor is a lower bound. In our tests of an earlier version of this method in GaN, emission peaks were 0.15 to 0.9 eV too low, or 4 to 26% of its gap.", "N₂ is taken as no richer than at 1000 K and 1 bar, and all else is at 0 K. With the Fermi level less than 1.90 eV below the conduction-band bottom its energy is below zero, so it would form until it had pushed the Fermi level back.", "HSE06 often makes so wide a gap too narrow, by a few tenths of an eV or, in the widest, by over 2 eV, so levels may lie further from one edge or both than is given, and one just inside the true gap may be missed. The edges' error also passes into the formation energies of charged states, and of those with a shallow or localised carrier.", "The chemical potentials rest on energies at 0 K in r²SCAN, by our DFT code, of the elements, the host and any competing phases, each relaxed within its symmetry and searched for lower magnetic states in small cells. Those phases were picked from lists of known and predicted crystals by earlier calculations and learned potentials' estimates, so one may have been missed. Unmeasured cells that seem to be only the host with a little of the guest weren't counted."], "on HSE06": ["Our DFT code then relaxed the perfect cell and five of the defect's structures in HSE06, on the same lattice. The perfect cell's atoms hardly moved. The valence-band top and the gap of 5.60 eV are HSE06's by our DFT code for the crystal's own cell, whose atoms were relaxed likewise, but on a k-mesh and with its symmetry kept. That hardly changed the gap.", "At each structure's end our DFT code searched for a lower electronic state, with the net spin free. The atoms were held in that search, so it can miss a state that is lower only once they have moved. For the states that count it found none more than 0.03 eV lower.", "At a charge of +1 the defect was also relaxed from this hybrid's state at a charge of 0, with a further hole put on another N nearby, which gave no clearly lower state with that hole trapped.", "With r²SCAN, VASP also relaxed the states that are stable or nearly so in a larger supercell, of 156 atoms whose images lie 12.3 Å apart, and corrected them likewise. That changed their energies by +0.01 eV at 0 and −0.04 eV at −1. HSE06 wasn't run in that cell, and its energies at those charges are given the same changes. Any other charge takes the change of the nearest one that was repeated without a trapped carrier. Where its own hole is spread and not trapped, that state takes the change of the one without it.", "As the Fermi level rises through the gap, the defect's charge goes from 0 to −1. (0/−1) lies 1.00 eV above the valence-band top and 4.59 eV below the conduction-band bottom. No positive state was found to be stable in the gap.", "Counting from the valence-band top, the study from r²SCAN's energies, in the same gap, has (0/−1) at 1.28 eV. That study's energy at a charge of 0 isn't plain r²SCAN's, whose self-interaction tends to spread a carrier. The trapped hole's energy is taken from its orbital, as calculated in the same structure without that carrier.", "At a charge of −1, it has 4 N at 1.83 Å, where Al had 4 N at 1.89 Å. At a charge of 0, with one unpaired electron and 65% of the atoms' spin on one N, it has 3 N at 1.71 Å, where Al had 4 N at 1.89 Å (of which 1 N is now 2.57 Å away), and lies 0.4 Å off the site.", "At a charge of +1 it can rearrange, but the best such structure that was found misses being stable by 0.66 eV where it comes nearest: it has 4 N at 1.65 to 1.96 Å, where Al had 4 N at 1.89 Å, and lies 0.3 Å off the site, and one N atom has moved 1.0 Å off its site.", "The defect's own relaxation in HSE06 gained 0.00 eV at +1, 0.35 eV at 0 and 0.00 eV at −1. With self-interaction taken out, the study in r²SCAN traps a hole 1.28 eV from the valence-band top, at a charge of 0. Methods can differ by half an eV or more on such a carrier, even on one structure.", "At a charge of 0 the defect can capture an electron from the conduction-band bottom, which frees 4.59 eV. The atoms then move, by 2.1 amu^½ Å in mass-weighted distance, and give 1.19 eV to phonons, so the emission peaks at 3.40 eV. Of that relaxation, 0.22 eV is the correction for the cell's size, mostly for the ions' polarisation beyond it. The motion and its forces are only those within the cell. By the forces that set off that motion, the phonons' mean energy is 63 meV, and so the Huang–Rhys factor is 19. That makes the band 0.65 eV wide at half its height in the cold, and 0.70 eV at 300 K. The two states' parabolas cross 2.4 eV up, which is the classical barrier to capture without light. Any error in HSE06's gap passes into these energies. Stiff modes rule the phonons' mean energy, so the Huang–Rhys factor is a lower bound. This hybrid's light, as it's calculated here, wasn't checked against measurement.", "HSE06 often makes so wide a gap too narrow, by a few tenths of an eV or, in the widest, by over 2 eV, so levels may lie further from one edge or both than is given, and one just inside the true gap may be missed.", "The search can miss holes that are trapped on separate anions, and the hybrid was given a further start for them only where its notes say so, on one choice of atoms. So a state with several holes may lie lower than any here, by some tenths of an eV or more, which would move or add levels on the valence band's side."], "on DD-RSH-CAM": ["Our DFT code then relaxed the perfect cell and five of the defect's structures in DD-RSH-CAM, on the same lattice. The perfect cell's atoms hardly moved. The valence-band top and the gap of 6.40 eV are DD-RSH-CAM's by our DFT code for the crystal's own cell, whose atoms were relaxed likewise, but on a k-mesh and with its symmetry kept. That hardly changed the gap. DD-RSH-CAM's share of exact exchange falls from 100% at short range to 24% at long range, which is the inverse of the crystal's electronic permittivity, and is half way between at 0.3 Å.", "At each structure's end our DFT code searched for a lower electronic state, with the net spin free. The atoms were held in that search, so it can miss a state that is lower only once they have moved. At a charge of +1 the state that counts is that search's, with opposed moments and no net spin, and lies 0.03 eV below the state with two unpaired electrons from which the search began, which is part of its gain on relaxing.", "At a charge of +1 the defect was also relaxed from this hybrid's state at a charge of 0, with a further hole put on another N nearby, which gave the state that counts, whose gain on relaxing is from there. It takes the larger supercell's change at 0, whatever is said of its own charge.", "With r²SCAN, VASP also relaxed the states that are stable or nearly so in a larger supercell, of 156 atoms whose images lie 12.3 Å apart, and corrected them likewise. That changed their energies by +0.01 eV at 0 and −0.04 eV at −1. DD-RSH-CAM wasn't run in that cell, and its energies at those charges are given the same changes. Any other charge takes the change of the nearest one that was repeated without a trapped carrier. Where its own hole is spread and not trapped, that state takes the change of the one without it.", "As the Fermi level rises through the gap, the defect's charge goes from +1 to 0, then −1. (+1/0) lies 0.30 eV above the valence-band top and 6.10 eV below the conduction-band bottom. (0/−1) lies 1.76 eV above the valence-band top and 4.64 eV below the conduction-band bottom.", "Counting from the valence-band top, the study from r²SCAN's energies, in HSE06's gap of 5.6 eV, has (0/−1) at 1.28 eV. That puts (0/−1) 4.32 eV below HSE06's conduction-band bottom. That study's energy at a charge of 0 isn't plain r²SCAN's, whose self-interaction tends to spread a carrier. The trapped hole's energy is taken from its orbital, as calculated in the same structure without that carrier.", "At a charge of −1, it has 4 N at 1.84 Å, where Al had 4 N at 1.89 Å. At a charge of 0, with one unpaired electron and 69% of the atoms' spin on one N, it has 3 N at 1.72 Å, where Al had 4 N at 1.89 Å (of which 1 N is now 2.61 Å away), and lies 0.4 Å off the site. At a charge of +1, it has 3 N at 1.66 to 1.86 Å, where Al had 4 N at 1.89 Å (of which 1 N is now 2.69 Å away), and lies 0.5 Å off the site.", "The defect's own relaxation in DD-RSH-CAM gained 0.44 eV at +1, 0.57 eV at 0 and 0.01 eV at −1. With self-interaction taken out, the study in r²SCAN traps a hole 1.28 eV from the valence-band top, at a charge of 0. Methods can differ by half an eV or more on such a carrier, even on one structure.", "At a charge of 0 the defect can capture an electron from the conduction-band bottom, which frees 4.64 eV. The atoms then move, by 2.2 amu^½ Å in mass-weighted distance, and give 1.25 eV to phonons, so the emission peaks at 3.39 eV. Of that relaxation, 0.22 eV is the correction for the cell's size, mostly for the ions' polarisation beyond it. The motion and its forces are only those within the cell. By the forces that set off that motion, the phonons' mean energy is 64 meV, and so the Huang–Rhys factor is 19. That makes the band 0.67 eV wide at half its height in the cold, and 0.73 eV at 300 K. The two states' parabolas cross 2.3 eV up, which is the classical barrier to capture without light. Any error in DD-RSH-CAM's gap passes into these energies. Stiff modes rule the phonons' mean energy, so the Huang–Rhys factor is a lower bound. This hybrid's light, as it's calculated here, wasn't checked against measurement.", "The search can miss holes that are trapped on separate anions, and the hybrid was given a further start for them only where its notes say so, on one choice of atoms. So a state with several holes may lie lower than any here, by some tenths of an eV or more, which would move or add levels on the valence band's side.", "A further hole began with its spin parallel to the others. ", "This Be has no valence electron left to give once the defect's charge is −1, so at +1 the further holes are on the host's atoms."]}, "run_times": ["HSE06 single point, with a search for lower states, in our DFT code (64 atoms): 76 s on 8 vCPUs (AMD EPYC).", "HSE06 relaxation, with a search for lower states, in our DFT code, 6 runs (64 atoms): 37 to 1,247 s each on 8 vCPUs (AMD EPYC, Intel Xeon).", "HSE06 band edges of the host in our DFT code, 2 runs (4 atoms): 5 to 7 s each on 16 vCPUs (AMD EPYC, Intel Xeon).", "HSE06 relaxation of the host's own cell in our DFT code (4 atoms): 16 s on 8 vCPUs (Intel Xeon).", "DD-RSH-CAM single point, with a search for lower states, in our DFT code (64 atoms): 127 s on 8 vCPUs (AMD EPYC).", "DD-RSH-CAM relaxation, with a search for lower states, in our DFT code, 6 runs (64 atoms): 60 to 849 s each on 8 vCPUs (AMD EPYC, Intel Xeon).", "DD-RSH-CAM band edges of the host in our DFT code (4 atoms): 6 s on 16 vCPUs (AMD EPYC).", "DD-RSH-CAM relaxation of the host's own cell in our DFT code (4 atoms): 20 s on 8 vCPUs (Intel Xeon).", "HSE06 single point, with a search for lower states, in our DFT code (64 atoms): 15 s on one H200.", "DD-RSH-CAM single point, with a search for lower states, in our DFT code (64 atoms): 26 s on one H200.", "HSE06 single point of a reference in our DFT code, 2 runs (1 to 2 atoms): 10 to 12 s each on 8 vCPUs (AMD EPYC).", "r²SCAN single point, with a search for lower states, in our DFT code, 3 runs (64 atoms): 29 to 44 s each on 8 vCPUs (AMD EPYC, Intel Xeon).", "r²SCAN single point of a reference in our DFT code, 2 runs (1 to 2 atoms): 2 to 3 s each on 8 vCPUs (AMD EPYC)."]}